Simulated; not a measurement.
{"formula": "TlAuBr2Cl2", "space_group": "C2/c", "property": "Mössbauer parameters", "of": {"nucleus": "197Au"}, "method": {"name": "r²SCAN+rVV10", "program": "dft", "known_error": "Those of linear gold(I) were 11 to 38% too small, and those of square-planar gold(III) up to 1.9 mm/s off, most of all where the measured one is near zero."}, "notes": ["Spin–orbit coupling is left out, which can move the gradients at and beside Tl and Au. In our tests it moved some heavy elements' by next to nothing, and Bi's in Bi₂Se₃ by over half.", "The remaining notes are on the crystal's structure and ground state.", "In our tests on compounds of Rh, Ir, Pd, Pt or Au with oxygen or a halogen, the gap in r²SCAN+rVV10 was typically 30 to 50% narrower than HSE06's, which may itself be too wide."], "values": {"sites": {"Au": {"isomer_shift_mm_per_s": null, "quadrupole_splitting_mm_per_s": -0.62, "Vzz_1e21_V_per_m2": -5.6, "asymmetry": 0.5, "Vzz_axis": "towards a neighbouring Cl"}}}, "structure": {"cell": {"a": 12.261, "b": 5.815, "c": 9.849, "beta": 102.13}, "sites": [["Tl", "4e", 0, 0.2214, 0.25], ["Au", "4c", 0.25, 0.25, 0], ["Br", "8f", 0.2309, 0.0746, 0.6531], ["Cl", "8f", 0.059, 0.2653, 0.931]], "relaxed_in": "r²SCAN+rVV10", "starting_structure": "a calculated one, made by putting other elements into a structure from the Materials Project or the Crystallography Open Database and relaxing it with the learned potential PET-OMat"}, "ground_state": {"method": "r²SCAN+rVV10", "program": "dft", "energy_above_hull_meV_per_atom": 0, "magnetic_order": "none"}, "notes_on_the_results": {"notes": ["The parameters are for atoms at rest. Velocities are for the γ ray of 77.3 keV. The splitting has the sign of eQVzz, for the ground level's tabulated quadrupole moment Q of +547 mb (Stone, IAEA, INDC(NDS)-0833, 2021).", "At Au the isomer shift comes out as +0.61 mm/s.", "By Löwdin's projections in the DFT code, Au's d orbitals hold 9.31 electrons, and dxy + dx²−y² − (dxz + dyz)/2 − dz² is +0.31, with z along the axis of Vzz. These counts move charge from anions to cations, so they compare only between sites with like neighbours, and to about 0.03 electron. A positive imbalance makes Vzz more positive, but uneven p orbitals, which aren't counted, often outweigh it.", "The isomer shift is against a source in Pt, from the density at the nucleus by a straight line that is fitted to the measured shifts of 12 sites. It misses those by nearly a fifth of their range, so the shift isn't given as a value."]}, "run_times": {"this_property": ["r²SCAN+rVV10 single point with electric field gradients (12 atoms, 120 k-points): 41 s on 4 vCPUs (Intel Xeon).", "r²SCAN+rVV10 single point (12 atoms, 120 k-points): 10 s on 16 vCPUs (AMD EPYC).", "Together these used 5.4 vCPU-minutes."]}}